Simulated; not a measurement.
{"formula": "CuNiF6", "space_group": "R-3", "property": "surface energy and band edges", "of": {"face": "(0 0 0 1)", "terminations": ["3 F, with Cu at 1.08 Å beneath it as cut", "Ni, with 3 F at 1.08 Å beneath it as cut"]}, "method": {"name": "r²SCAN+U (U = 2.4 eV on Ni) on a slab", "program": "dft"}, "notes": ["Those differ slightly, which adds to the error of any difference between the runs, and can by itself fail a check.", "The cut breaks 14.5 Ni–F (1.89 Å) bonds per nm², for the two new faces together.", "The slab's two sides differ, so its energy and stress are their means, and any pair of numbers is in the order of the terminations.", "In the slab, the orbitals that have a U started from the crystal's own filling. The free atoms were slightly shaken. The outer ions' other fillings weren't searched, and one may lie lower.", "The slab is bare and stoichiometric. A learned potential (PET-OMat) chose its cut and starting positions, from which r²SCAN+U relaxed it, with its middle held.", "The remaining notes are on the crystal's structure and ground state.", "r²SCAN+U can choose the wrong magnetic order, or give one to a crystal that really has none."], "caution": "Some of these results are doubtful; see the notes after them.", "structure": {"cell": {"a": 4.894, "c": 12.991}, "sites": [["Cu", "3a", 0, 0, 0], ["Ni", "3b", 0, 0, 0.5], ["F", "18f", -0.0011, 0.3724, 0.2499]], "relaxed_in": "r²SCAN+U (U = 2.4 eV on Ni)", "starting_structure": "a calculated one from the Materials Cloud three-dimensional crystals database, as copied in the data set Massive Atomic Diversity", "slab": {"atoms": 24, "thickness_A": 13.0, "surface_cell": {"a": 4.89, "b": 4.89, "gamma": 120.0}}}, "values": {"mean_surface_energy_J_per_m2": null, "ionisation_energy_eV": null, "electron_affinity_eV": null}, "ground_state": {"method": "r²SCAN+U", "program": "dft", "energy_above_hull_meV_per_atom": 21, "magnetic_order": "ferrimagnetic", "kind_of_order_is_decided_in_this_method": false}, "notes_on_the_results": {"notes": ["The slab, or the cell that it's set against, may not have kept the crystal's state of spins and orbitals, since the slab has under a quarter of that cell's gap. So its figures are unreliable, and none is given as a value.", "The remaining notes are on the crystal's structure and ground state.", "The crystal has moments on Cu, which has no U, and in our tests on such compounds the gap in r²SCAN+U was typically a third of HSE06's."], "on_the_method": {"known_error": "None applies, since it gives no value."}}, "run_times": {"this_property": ["The learned potential PET-OMat, first guess at the structure, which DFT may not use (8 atoms): 12 s on 4 vCPUs (AMD EPYC).", "The learned potential PET-OMat, screening and relaxations of candidate slabs, 3 runs (at most 96 atoms): from 57 s (1 face) to 5.9 min (14 faces) on 16 vCPUs (AMD EPYC), summing to 8.3 min.", "r²SCAN+U single point, 17 runs (spin-polarised): from 11 s (16 atoms, 90 k-points) to 47 min (40 atoms, 132 k-points, cell with vacuum) on 16 vCPUs (AMD EPYC), summing to 1.7 h.", "r²SCAN+U single point, 5 runs (spin-polarised): from 13 s (8 atoms, 150 k-points) to 52 s (16 atoms, 90 k-points) on 4 vCPUs (AMD EPYC), summing to 2.3 min.", "r²SCAN+U relaxation in a fixed cell, 12 runs (spin-polarised): from 13 s (8 atoms, 150 k-points, 5 steps) to 5.5 min (48 atoms, 32 k-points, cell with vacuum, 6 steps) on 16 vCPUs (AMD EPYC), summing to 25 min.", "r²SCAN+U single point (40 atoms, 20 k-points, spin-polarised, cell with vacuum): 26 min on 16 vCPUs (AMD EPYC).", "r²SCAN+U single point with band energies (40 atoms, 36 k-points, bands at 38 k-points, spin-polarised, cell with vacuum): 2.7 min on 16 vCPUs (AMD EPYC).", "r²SCAN+U single point with band energies (8 atoms, 98 k-points, bands at 1 k-point, spin-polarised): 8 s on 4 vCPUs (AMD EPYC).", "HSE06 single point with band energies, 3 runs (8 atoms, 98 k-points, spin-polarised): from 2.2 min (bands at 2 k-points) to 9.1 min (bands at 1 k-point) on 16 vCPUs (AMD EPYC), summing to 19 min.", "PBEsol+U single point, 6 runs (8 atoms, 3×3×3 k-mesh, spin-polarised): 4 to 32 s each on 4 vCPUs (AMD EPYC), summing to 87 s.", "PBEsol+U search for the lowest filling of the orbitals (8 atoms, 3×3×3 k-mesh, spin-polarised, light settings): 56 s on 4 vCPUs (AMD EPYC).", "HSE06 single point (24 atoms, 16 k-points, spin-polarised, cell with vacuum): 3.9 h on 16 vCPUs (AMD EPYC).", "Together these used 112 vCPU-hours.", "These runs were for 6 cuts of its faces together."]}}